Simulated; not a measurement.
{"formula": "V2CrCoIr2Al2", "space_group": "P-4m2", "property": "Bader charges", "method": {"name": "r²SCAN, with Bader's analysis of the density", "program": "our DFT code", "known_error": "In our tests on over 100 crystals, our DFT code's and VASP's mean charges of an element differed by 0.01 e in the median, and by about 0.3 e at most, in perchlorates, where our DFT code's match a calculation with all the electrons."}, "notes": ["A Bader charge is not an oxidation state: in a salt it's usually smaller, and in an alloy it also counts how the atoms share the space.", "Our own script averages the atoms' charges, and gives any maximum of the density on a bond between two like atoms of a non-metal or metalloid to those atoms.", "Electrons between the atoms, as in an electride, count as an atom's unless the density has a maximum there.", "The values leave out spin–orbit coupling.", "The remaining notes are on the crystal's structure and ground state.", "r²SCAN puts the magnetic metals Cr, Fe and Co too low in energy beside many of their compounds, so one that has been made can seem unstable, most of all where that element is among its competing phases.", "r²SCAN can give a metal moments that are too large, or that the real one lacks, and can choose the wrong order."], "values": {"mean_charges_e": {"V": 1.12, "Cr": 0.21, "Co": -0.54, "Ir": -2.96, "Al": 2.01}, "mean_basin_volumes_Å3": {"V": 9.4, "Cr": 12.1, "Co": 13.5, "Ir": 25.1, "Al": 5.2}}, "structure": {"cell": {"a": 4.191, "c": 5.963}, "sites": [["V", "2g", 0, 0.5, 0.2452], ["Cr", "1a", 0, 0, 0], ["Co", "1c", 0.5, 0.5, 0.5], ["Ir", "1b", 0.5, 0.5, 0], ["Ir", "1d", 0, 0, 0.5], ["Al", "2g", 0, 0.5, 0.7397]], "relaxed_in": "r²SCAN", "starting_structure": "a calculated one from the Open Quantum Materials Database"}, "ground_state": {"method": "r²SCAN", "program": "our DFT code", "energy_above_hull_meV_per_atom": 13, "magnetic_order": "ferrimagnetic"}, "run_times": {"this_property": ["Our DFT code, r²SCAN single point with Bader charges (8 atoms, 810 k-points, spin-polarised): 1.9 min on 4 vCPUs (AMD EPYC)."]}}